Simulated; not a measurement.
{"property": "XPS core-level shifts at a defect", "host": "rock-salt MgO", "formula": "MgO", "space_group": "Fm-3m", "defect": "Nb on a site of Mg", "symbol": "Nb_Mg(+3)", "charge": 3, "series": ["Core-level shifts of the host's atoms around a guest on a site of Mg in rock-salt MgO"], "method": "Every value is calculated by DFT, and not measured, in the plane-wave PAW program VASP 6.6.1. The cell has 160 sites, on a lattice from r²SCAN in our DFT code, with one mean-value k-point, a cutoff of 410 eV and the PAW files Mg_GW, Nb_sv and O. The start is the lowest state of this charge in an earlier search of many sites, shapes and spins, in r²SCAN and HSE06. Its relaxation is in the meta-GGA r²SCAN, as a closed shell. That state's bonds, charges and core levels are used to choose at most three atoms, within 5.5 Å of the defect. On that structure, r²SCAN, the screened hybrid HSE06 and the GGA PBEsol give each one's binding energy as the difference of two total energies (ΔSCF), without and with a whole core hole. Its electron leaves the cell, the valence electrons relax, and the atoms and the other core electrons are held. The hole has no spin, and there is no spin–orbit coupling. Such an energy holds a constant of the PAW file, so only its shift is given, from a reference in the same supercell. Our own code aligns each cell with the perfect one by its far atoms' core levels, and takes out the potential of a charged defect's images, as Kumagai and Oba's point charges (Phys. Rev. B 89, 195205) in the crystal's calculated static permittivity. Bader charges are from critic2, with the smooth valence density summed in the whole density's basins, so they can differ from all-electron ones. The warm-ups start from neutral atoms' density, which in a charged cell draws a harmless warning from VASP's mixer (BRMIX).", "definitions": "A positive shift is to a higher binding energy. It's that between two peaks of one sample, with one Fermi level, in the limit of few defects. A defect that moves the Fermi level also moves all the peaks together, which isn't counted. A charged defect's own potential is counted, with no screening by free carriers or by a nearby defect of the other sign. The initial-state part is from the Kohn–Sham core level in the ground state, and the screening part is the rest, which is negative where the electrons screen the hole better than at the reference. The final state is the one that an SCF with a closed shell reached, and there are no satellites, widths or intensities. Few atoms lie beside a dilute defect, so a shift doesn't show that its peak could be seen. A small v is a vacancy.", "lab_check": "This method missed its lab check, whose mark was a mean miss of 25%. On 36 shifts of a host's atom with one or two known bonds changed, r²SCAN's mean miss was 0.63 eV, or 56% of the measured shifts' mean size (59% in HSE06 and 52% in PBEsol). Of the 34 that were measured at 0.3 eV or more, it gave 33 the right sign and 1 almost no shift, but it gave the smaller shift of Si–H in silicon the wrong sign. All are lines of O, C, Si, Ge or As, so no metal's line was checked, and none was measured at a lone defect in a bulk crystal. They are of the same bond at a surface, at an interface or in a film, where its strain, screening and charge differ. Our shift was too large in 13 of the 14 where our defect was charged (mostly O–H), and too small in 15 of the 22 where it was neutral. On 6 shifts between two forms of a guest, mostly in heavily doped or implanted samples, r²SCAN's mean miss was 2.55 eV (89%), with every sign right. Most of that miss is from two shifts in SiO₂ between forms of opposite charge, which it made about 2.5 times too large.", "known_error": "In our tests in r²SCAN, a cell about twice as large moved 35 shifts at 16 charged defects by a mean 0.02 eV (1.5% of their mean size) and at most 0.08, and 12 shifts at 6 neutral ones by a mean 0.04 eV (6%) and at most 0.15, at a deep defect in silicon. A cutoff of 600 eV with harder PAW files for the light elements moved 20 shifts by a mean 0.01 eV (0.7%). Like atoms' core levels in the perfect cells differ by up to 0.04 eV, and mostly by under 0.01, so a shift of under 0.1 eV means little. Searching 47 defects again, with three times the random moves, found a state that was over 0.1 eV lower at 5 of their 154 stable charges (3%), all in oxides.", "notes": ["Nb's own line isn't given, as this defect is the reference for Nb's other forms in this crystal.", "In our test on one pair of gas molecules, the frozen core of this PAW file for Mg made the Mg 2p shift 13% larger than all-electron ΔSCF's in PySCF."], "lines": [{"line": "O 1s", "atom": "O2", "which": "the O whose bonds the defect changes most, or one of several such, which is on or near a site of its own, 2.0 Å from the nearest part of the defect", "neighbours_in_r²SCAN": "1 Nb at 1.99 Å and 5 Mg at 2.18 to 2.29 Å", "Bader_charge_in_r²SCAN_e": -1.48, "against": "the line of O in the perfect crystal", "shift_eV": {"r²SCAN": 2.26, "HSE06": 2.33, "PBEsol": 2.18}, "agreement_between_methods": "The three methods agree on the sign. They span 0.15 eV, or 7% of their mean size.", "parts_in_r²SCAN_eV": {"initial_state": 2.83, "screening": -0.57}, "alignment_and_images_included_in_r²SCAN_eV": 1.19, "reference_sites_in_r²SCAN": [{"neighbours": "6 Mg at 2.10 Å", "Bader_charge_e": -1.67}]}, {"line": "Mg 2p", "atom": "Mg8", "which": "of the Mg at and around the defect, the one with the largest initial-state shift, which is on or near a site of its own, 3.1 Å from the nearest part of the defect", "neighbours_in_r²SCAN": "6 O at 2.02 to 2.19 Å", "Bader_charge_in_r²SCAN_e": 1.67, "against": "the line of Mg in the perfect crystal", "shift_eV": {"r²SCAN": 1.3, "HSE06": 1.29, "PBEsol": 1.27}, "agreement_between_methods": "The three methods agree on the sign. They span 0.03 eV, or 2% of their mean size.", "parts_in_r²SCAN_eV": {"initial_state": 1.32, "screening": -0.02}, "alignment_and_images_included_in_r²SCAN_eV": 1.16, "reference_sites_in_r²SCAN": [{"neighbours": "6 O at 2.10 Å", "Bader_charge_e": 1.67}]}], "structure_in_r²SCAN": {"shape": "One Nb lies on a 6-fold site of Mg, with 6 O at 1.99 to 2.00 Å.", "largest_force_eV_per_Å": 0.02, "triplet_above_the_closed_shell_at_this_structure_and_k_point_eV": 3.78, "nearest_and_most_shifted_atoms": {"columns": "atom, x, y and z (Å from the defect's middle), Bader charge (e), and initial-state shift (eV; Mg 2p and O 1s) from its own site in the perfect crystal, or for one of the defect's own atoms from its reference", "rows": ["Nb1 0.000 0.000 0.000 +2.77 –", "O2 -1.994 0.000 -0.001 -1.48 +2.83", "O3 0.000 0.000 1.995 -1.48 +2.83", "O4 0.001 0.000 -1.996 -1.48 +2.83", "O5 1.996 0.000 0.000 -1.48 +2.82", "O6 0.001 -1.996 0.000 -1.48 +2.82", "O7 0.001 1.996 0.000 -1.48 +2.82", "Mg8 -2.176 0.000 2.177 +1.67 +1.32", "Mg9 -2.176 0.000 -2.177 +1.67 +1.32", "Mg10 2.178 0.000 2.176 +1.67 +1.32", "Mg11 2.177 0.000 -2.177 +1.67 +1.32", "Mg12 -2.177 -2.179 -0.001 +1.67 +1.32", "Mg13 0.000 -2.179 2.178 +1.67 +1.32", "Mg14 0.002 -2.179 -2.178 +1.67 +1.32", "Mg15 -2.177 2.180 -0.001 +1.67 +1.32", "Mg16 2.178 -2.179 0.001 +1.67 +1.32"]}, "primitive_cell_Å": ["2.1019 -2.1019 0.0000", "-2.1019 0.0000 -2.1019", "2.1019 2.1019 0.0000"], "supercell_matrix": [[1, 4, 5], [-1, -2, 3], [3, -2, -1]], "nearest_image_Å": 12.6}, "run_times": ["r²SCAN relaxation in VASP, with core levels and a triplet's single point (160 atoms): 355 s on 16 vCPUs (AMD EPYC).", "r²SCAN relaxation of the perfect cell in VASP, with core levels and Bader charges (160 atoms): 262 s on 16 vCPUs (AMD EPYC).", "r²SCAN single point in VASP, and its Bader charges in critic2, 2 runs (160 atoms): 176 to 300 s each on 16 vCPUs (AMD EPYC).", "r²SCAN single points without a core hole and with each, in VASP, from a semilocal warm-up, 3 runs (160 atoms): 244 to 334 s each on 16 vCPUs (AMD EPYC).", "HSE06 single point without a core hole, in VASP, from a semilocal warm-up, 2 runs (160 atoms): 462 to 559 s each on 16 vCPUs (AMD EPYC).", "HSE06 single point with a core hole, in VASP, from a semilocal warm-up, 4 runs (160 atoms): 546 to 1,281 s each on 16 vCPUs (AMD EPYC).", "PBEsol single points without a core hole and with each, in VASP, from a semilocal warm-up, 3 runs (160 atoms): 115 to 256 s each on 16 vCPUs (AMD EPYC).", "PBEsol single point without a core hole, in VASP, from a semilocal warm-up (160 atoms): 59 s on 16 vCPUs (AMD EPYC)."]}